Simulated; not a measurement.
{"formula": "C9H3Cl3O3", "space_group": "P2_12_12_1", "property": "relaxed structure and formation energy", "method": {"name": "r²SCAN+rVV10", "program": "dft", "known_error": "On molecular and organic crystals with hydrogen in our tests, none with a Hubbard U, it put 14 formation energies 0.1 eV per atom below their measured enthalpies, and made volumes 5% too small, on average. Its competing phases and elements may have used any of our builds. Put on one zero, their energies agreed within 0.13 meV per atom in nine of ten, but about one magnetic run in fifty ended in another state."}, "notes": ["The hull is built from a list of measured and predicted phases of these elements, in the same method. Most of those were relaxed by a learned potential and then loosely by DFT, which in a few left the potential's cell as it was.", "The cohesive energy is relative to free atoms, and not to free molecules.", "An organic compound can lie far above the hull and still keep, since its bonds change only over high barriers.", "The groups are judged by their atoms' distances, and leave out bonds to metals.", "A label such as C1 counts that element's sites, in the structure's order.", "The formation energy is relative to graphite, H₂ molecules, O₂ molecules and Cl₂ molecules.", "In a crystal of molecules, the gap in r²SCAN+rVV10 was typically 35 to 45% narrower than by G₀W₀ in our tests."], "caution": "Some of these results are doubtful; see the notes after them.", "values": {"formation_energy_eV_per_atom": -0.344, "energy_above_hull_meV_per_atom": 213, "cohesive_energy_eV_per_atom": 5.28, "band_gap_eV": 3.4, "gap_is_direct": false, "least_direct_gap_eV": 3.55, "density_g_per_cm3": 1.81, "volume_Å3_per_atom": 13.55, "magnetic_order": "none", "covalent_groups_of_non_metals_per_formula_unit": {"C9H3Cl3O3": 1}, "dimensions_of_bonding": 0, "is_polar": false, "nearest_neighbours_Å": {"C–H": 1.08, "C–O": 1.19, "C–C": 1.39, "C–Cl": 1.78}, "neighbours": {"C1, C3 and C9": "3 C at 1.39 to 1.48 Å", "C2, C5 and C7": "1 O at 1.19 Å, 1 C at 1.48 Å (O–C–C 125 to 126°) and 1 Cl at 1.78 to 1.79 Å", "C4, C6 and C8": "1 H at 1.08 Å and 2 C at 1.39 to 1.40 Å (C–C–C 120°)", "H1, H2 and H3": "1 C at 1.08 Å", "O1, O2 and O3": "1 C at 1.19 Å", "Cl1, Cl2 and Cl3": "1 C at 1.78 to 1.79 Å"}, "lowest_mixture_of_other_formulas": [{"formula": "C", "share_of_atoms": 0.417}, {"formula": "HCl", "space_group": "Cmc2_1", "share_of_atoms": 0.333, "formation_energy_eV_per_atom": -0.632, "structure_is_from": "the Materials Project"}, {"formula": "CO2", "space_group": "Pa-3", "share_of_atoms": 0.25, "formation_energy_eV_per_atom": -1.384, "structure_is_from": "the Materials Project"}], "energy_above_that_mixture_meV_per_atom": 213}, "structure": {"cell": {"a": 6.255, "b": 7.991, "c": 19.513}, "sites": [["C", "4a", 0.0273, 0.0028, 0.1158], ["C", "4a", 0.0494, 0.748, 0.9337], ["C", "4a", 0.0603, 0.7331, 0.1701], ["C", "4a", 0.1346, 0.1844, 0.3585], ["C", "4a", 0.1335, 0.1631, 0.0997], ["C", "4a", 0.142, 0.8914, 0.1569], ["C", "4a", 0.1718, 0.6073, 0.2125], ["C", "4a", 0.1704, 0.4573, 0.4107], ["C", "4a", 0.249, 0.2963, 0.3988], ["H", "4a", 0.1943, 0.0596, 0.3489], ["H", "4a", 0.2053, 0.07, 0.6777], ["H", "4a", 0.2622, 0.5431, 0.4419], ["O", "4a", 0.0586, 0.1547, 0.5334], ["O", "4a", 0.1229, 0.4638, 0.2177], ["O", "4a", 0.1865, 0.803, 0.614], ["Cl", "4a", 0.0265, 0.8099, 0.4464], ["Cl", "4a", 0.0306, 0.4608, 0.5761], ["Cl", "4a", 0.1054, 0.314, 0.7605]], "relaxed_in": "r²SCAN+rVV10", "before_relaxation": {"source": "a measured one from the Crystallography Open Database", "space_group": "P2_12_12_1", "cell": {"a": 6.023, "b": 8.331, "c": 21.314}, "sites": [["C", "4a", 0.0272, 0.017, 0.1155], ["C", "4a", 0.0529, 0.7355, 0.9372], ["C", "4a", 0.0587, 0.7665, 0.1695], ["C", "4a", 0.1328, 0.2132, 0.3609], ["C", "4a", 0.135, 0.1749, 0.1019], ["C", "4a", 0.1388, 0.9176, 0.1573], ["C", "4a", 0.163, 0.6507, 0.2138], ["C", "4a", 0.1638, 0.4669, 0.4136], ["C", "4a", 0.2435, 0.3124, 0.4021], ["H", "4a", 0.186, 0.1102, 0.3532], ["H", "4a", 0.2326, 0.0466, 0.677], ["H", "4a", 0.2392, 0.5352, 0.4408], ["O", "4a", 0.0513, 0.1538, 0.5289], ["O", "4a", 0.1099, 0.5166, 0.2217], ["O", "4a", 0.1848, 0.7874, 0.617], ["Cl", "4a", 0.0232, 0.8083, 0.4439], ["Cl", "4a", 0.0317, 0.4371, 0.5747], ["Cl", "4a", 0.109, 0.2721, 0.7566]]}}, "measured": ["Measured at 298 K: a = 6.023 Å, b = 8.331 Å and c = 21.314 Å (Fan et al., Acta Crystallographica E, 2012; COD 2234440). The relaxed volume is 8.8% smaller. In the measured cell, the relaxed fractional coordinates put the farthest atom 0.46 Å from its measured place."], "notes_on_the_results": {"notes": ["DFT reaches this structure both by itself and after a learned potential has taken the relaxation's first steps. No distortion of lower symmetry was looked for, except any that an order of spins or orbitals brings, so the crystal may be unstable against one.", "The crystal's relaxation moved far from the starting structure.", "Its volume ends 9% smaller and its cell's c ends 8% shorter than in the measured structure from which it began. The calculation leaves out thermal and zero-point expansion.", "The strongest bonds, judged by their lengths, form separate C₉H₃O₃Cl₃ groups, and the shortest contact between those is H–Cl at 2.95 Å. Between atoms other than H it is O–Cl at 3.00 Å.", "Another structure of this formula, in space group P2_1/c, made of separate C₆H₂O₂Cl₂ molecules, lies 116 meV per atom above the crystal.", "No moments survive from a start with parallel spins.", "The band gap is indirect, from Γ to the zone-boundary point k = (0.5, 0, 0.5). The least direct gap lies at a point near k = (0.33, 0, 0). Here k is in the reciprocal axes of the conventional cell."]}, "run_times": {"relaxation_and_ground_state": ["The learned potential PET-MAD, first guess at the structure, which DFT may not use (72 atoms): 27 s on 4 vCPUs (AMD EPYC).", "r²SCAN+rVV10 single point, 2 runs (72 atoms, 12 k-points, spin-polarised): 36 to 55 s each on 16 vCPUs (Intel Xeon).", "r²SCAN+rVV10 relaxation, 5 runs (72 atoms): from 17 s (8 k-points, 2 steps) to 1.9 min (12 k-points, 12 steps) on 16 vCPUs (Intel Xeon), summing to 4.3 min.", "r²SCAN+rVV10 single point with band energies, 3 runs (72 atoms, 12 k-points): from 17 s (bands at 7 k-points) to 46 s (bands at 23 k-points) on 16 vCPUs (Intel Xeon), summing to 1.7 min.", "Together these used 2.0 vCPU-hours."]}}